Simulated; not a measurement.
{"property": "migration barrier of a dopant or an impurity", "host": "InP", "host_structure": "zinc-blende", "guest": "Ti", "defect": "interstitial Ti", "charge": 4, "unpaired_electrons": 0, "choice_of_charge": "A rough first look in r²SCAN tried the charges +4, +3, +2, +1 and 0, and set aside 0, for which it had no lowest form that held its carriers. This one was taken as the lowest of the rest over part of the gap. It needn't be the stable one at a given Fermi level.", "definition": "The highest point of the lowest path that was found on which the guest can travel without end in at least one direction, counted from the defect's lowest form (a form is a relaxed local minimum), at a fixed charge and spin. As for diffusion in equilibrium, the path needn't pass through that form, though a guest that starts there has to get out of it first. The guest may take a host atom's site while that atom stays beside it (within 3.3 Å for the lowest form, unless the path has a lower one, and about 4.7 Å on the way, or 0.3 Å more in the larger cell). It leaves out the energy to form the defect, and any trapping at others.", "method": "Plane-wave PAW DFT in our DFT code, on the host's r²SCAN lattice, with the supercell fixed and all atoms free. Forms were relaxed from many starts and joined by climbing-image elastic bands, in r²SCAN at 420 eV, in 64 sites with 2×2×2 k-points. The search then went on from its low forms and hops in 216 sites with one mean-value k-point. In all it took 67 relaxations and 39 bands in r²SCAN. r²SCAN's barrier is from single points on the deciding structures, at 520 eV with 2×2×2 k-points. HSE06's adds to each of those the change from r²SCAN to HSE06 in the 64-site cell, where both relaxed the forms and the bands. HSE06 had no search of its own. The barrier has no spin polarisation. Single points at 420 eV, with the searches' k-points, then tested the lowest form and the highest saddle against r²SCAN's triplet and, if that lay under 2.5 eV above, against a start with opposite spins. Warnings about magnetism can come from those. A charged cell has a uniform background, and no correction, which would nearly cancel in a barrier. There is no zero-point, thermal, spin–orbit or added dispersion term.", "known_errors": "Against measured barriers of interstitials, r²SCAN missed 13 in covalent semiconductors, mostly silicon, by 0.11 eV on average (at worst 0.75 too low); 5 of H, Li and He in TiO₂, SnO₂ and In₂O₃ by 0.42 eV on average (at worst 1.15 too low); and 10 loosely measured ones, most in nitrides, by 0.43 eV on average (at worst 1.15 too low). HSE06 did about as well. None was of a halogen or in HfO₂, ZrO₂ or Al₂O₃, and a measured barrier can include trapping or be along a harder direction. The search can miss a lower form or path. A second one, with other random starts and twice the effort, moved 3 of 97 barriers by over 0.1 eV. VASP, on the same structures, came within 0.02 eV of 18 r²SCAN barriers of closed-shell defects in hosts with a gap, on average, and 0.11 at worst.", "migration_barrier_eV": {"r2SCAN": 2.2, "HSE06": 2.28}, "r2SCAN_barrier_is_for_travel": "in all three dimensions", "directions": {"about": "These are r²SCAN's as relaxed, and those by extent count from form A. Directions and planes are in the conventional cell, and stand for their equivalents, which together may span more dimensions than one path does. All but the lowest had a lighter search, and so are upper bounds.", "r2SCAN_barriers_by_extent_of_travel_eV": {"in all three dimensions": 2.16}}, "path": {"about": "Structures and energies here are r²SCAN's as relaxed, before the final single points, and energies count from form A. A letter stands for all of a form's copies by symmetry, and a hop may be taken either way. Up to five of the lowest forms are listed, with those on the path. Other atoms than those named may lie well off their sites.", "forms": {"A": {"r2SCAN_energy_eV": 0.0, "is": "Ti between the sites. Nearest to the guest are 4 P at 2.41 Å."}, "B": {"r2SCAN_energy_eV": 1.77, "is": "Ti on a site of In, with a displaced In atom 3.1 Å from it. Nearest to the guest are 4 P at 2.39 to 2.46 Å."}, "C": {"r2SCAN_energy_eV": 1.81, "is": "Ti between the sites. Nearest to the guest are 3 P at 2.47 to 2.51 Å and 3 In at 2.85 to 2.87 Å."}, "D": {"r2SCAN_energy_eV": 1.84, "is": "Ti between the sites. Nearest to the guest are 3 P at 2.48 to 2.55 Å, 1 In at 2.72 Å, 3 In at 2.98 to 3.03 Å and 1 P at 3.08 Å."}, "E": {"r2SCAN_energy_eV": 2.6, "is": "Ti on a site of In, with a displaced In atom 2.8 Å from it. Nearest to the guest are 4 P at 2.36 to 2.44 Å and 1 In at 2.81 Å."}}, "hops": [{"hop": 1, "between": ["A", "D"], "largest_moves": "Ti by 2.4 Å", "r2SCAN_energies_along_it_eV": [0.0, 0.88, 2.16, 1.93, 1.83, 1.84], "is_the_highest": true}], "a_sequence_of_hops_that_repeats": [1, 1], "at_the_highest_saddle": "Nearest to the guest are 3 P at 2.36 Å and 3 In at 2.87 Å."}, "r2SCAN_as_relaxed_by_sites_in_the_supercell_eV": {"64": 2.19, "216": 2.16, "64, for the larger cell's form and saddle": 2.19}, "structures": {"about": "The cells are the host's r²SCAN ones. The atoms are those within 4.5 Å of the guest, in Å from it, as r²SCAN relaxed them. The saddle needn't lie beside the lowest form.", "space_group": "F-43m (216)", "conventional_cell_ang": [[5.907, 0.0, 0.0], [0.0, 5.907, 0.0], [0.0, 0.0, 5.907]], "supercell_ang": [[0.0, -17.722, 0.0], [-17.722, 0.0, 0.0], [0.0, 0.0, -17.722]], "lowest_form": ["Ti 0.00 0.00 0.00", "P 1.39 -1.39 -1.39", "P -1.39 -1.39 1.39", "P -1.39 1.40 -1.39", "P 1.39 1.39 1.40", "In 0.00 0.00 -3.18", "In 0.00 -3.18 0.00", "In -3.18 0.00 0.00", "In 0.00 3.18 0.00", "In 3.18 0.00 0.00", "In 0.00 0.00 3.18"], "highest_saddle": ["Ti 0.00 0.00 0.00", "P -2.13 -0.71 0.71", "P 0.71 -0.71 -2.13", "P 0.71 2.13 0.71", "In -0.82 -2.62 -0.82", "In -0.82 0.82 2.62", "In 2.62 0.82 -0.82", "P -2.22 2.22 -2.22", "In 2.24 -2.24 2.24", "P 0.77 -3.74 0.77", "P 0.77 -0.77 3.74", "P 3.74 -0.77 0.77", "In -0.79 3.77 -0.79", "In -3.77 0.79 -0.79", "In -0.79 0.79 -3.77"]}, "warnings_in_any_run_including_those_set_aside": {"cutoff_below_recommended": "The cutoff of 420 eV is below the recommended 500 eV.", "changed_orbitals": "An atom's p, d or f electrons moved to other orbitals or atoms between two SCF runs.", "barrier_in_doubt": "The path is highest at an end point, so it has no barrier, to the accuracy of force_tolerance.", "neb_end_point": "The last end point is at least 0.055 eV higher than another geometry on the same side of the energy maximum, so the barrier from this end point is underestimated.", "lost_moment": "An atom or the cell lost its initial magnetic moment."}, "run_times": ["a first look at one charge, with several r²SCAN relaxations side by side, in our DFT code (65 atoms): 1,057 s on 16 vCPUs (AMD EPYC).", "a stretch of the search, which is many r²SCAN relaxations and elastic bands, in our DFT code, 2 runs (65 atoms): 5,535 to 6,059 s each on 16 vCPUs (AMD EPYC).", "r²SCAN single point, in our DFT code, 2 runs (65 atoms): 133 to 141 s each on 16 vCPUs (AMD EPYC).", "a stretch of the search, which is many r²SCAN relaxations and elastic bands, in our DFT code (217 atoms): 1,769 s on 32 vCPUs (Intel Xeon).", "r²SCAN single point, at the higher cutoff and on the finer mesh, in our DFT code, 2 runs (217 atoms): 425 to 440 s each on 16 vCPUs (AMD EPYC).", "relaxations in r²SCAN and then in HSE06, in our DFT code (65 atoms): 253 s on 16 vCPUs (AMD EPYC).", "elastic bands in r²SCAN and then in HSE06, with their ends' relaxations, in our DFT code (65 atoms): 1,103 s on 16 vCPUs (AMD EPYC).", "HSE06 single point, in our DFT code (65 atoms): 228 s on 16 vCPUs (AMD EPYC).", "r²SCAN single points that test a closed shell against spin-polarised states, in our DFT code (217 atoms): 922 s on 32 vCPUs (AMD EPYC).", "r²SCAN and HSE06 single points that test a closed shell against spin-polarised states, in our DFT code, 2 runs (65 atoms): 1,136 to 1,634 s each on 16 vCPUs (AMD EPYC)."]}